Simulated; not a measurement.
{"material": "amorphous SiO₂/largely crystalline HfO₂ with an oxide layer of 75% Eu and 25% Ga", "family": "dipole layers between amorphous silica and largely crystalline hafnia", "design": {"dopant": "Ga", "codopant": "Eu", "share": 75}, "added_cations_1e14_per_cm2": {"Eu": 5.44, "Ga": 1.81}, "method": "Learned potentials made this structure. NEP89 quenched the two films, and PET-MAD relaxed them, and then, with every mass set to 25 u, melted the middle of the stack at 5000 K, held it at 3200 K for 4.5 ps, cooled it to 1400 K in 9 ps and then to 100 K, and relaxed it. r²SCAN in VASP at 420 eV (PAW, Γ point, dipole correction) then relaxed it for up to 12 steps, towards 0.12 eV/Å. Atoms tagged 0 stayed where the potentials put them, and those tagged 2 moved as one body. A threshold shift is the vacuum step of a blank, which is the same stack with a layer of HfO₂, less this stack's. The learned potential is poor for open 4f shells, so it melted Y in place of Eu, and only the DFT relaxation tells the two apart. There Eu is trivalent, with its 4f electrons held in the core, so their levels are left out of the gap. Our DFT code has no PAW file of Eu, Gd or Yb with 4f in the core, so VASP calculated these cells. The undoped ones are our DFT code's.", "check_against_measurements": "This method missed its check: for six elements, differences between mean shifts were 0.32 V off, where 0.25 was allowed and predicting no change gives 0.44. That supports a large change's direction, and not its size. The other quantities are unchecked. No measured shift was compared for Eu. No measured shift was compared for Ga.", "limits": "There is no silicon channel, gate metal or fixed charge, and the layer was put at the interface by hand. The potentials have no explicit long-range electrostatics. PET-MAD's energies favour large dipoles more than r²SCAN's do, so it probably exaggerates differences between layers. The slab's free faces can set its gap. The melt's height is fixed by an assumed volume for each oxide, which the added thickness mostly repeats.", "note": "This is one small glass. Its step scatters from glass to glass by 0.6 to 1.2 V, depending on the layer, so only the mean of many is a prediction. A state's shares are of its weight inside VASP's PAW spheres, and another division would give other shares.", "zero_of_the_shifts": "The blank only adds HfO₂ to HfO₂, which should shift nothing, yet its vacuum step lies 0.26 ± 0.05 V from that of the stack with no layer, for an unknown cause. So the zero of these shifts is unsure by about that much, and those from the blank were mostly more negative than the measured ones.", "threshold_shift_of_all_cells_V": {"mean": -0.338, "standard_error": 0.074, "cells": 128, "mean_from_the_stack_with_no_layer": -0.073}, "r2SCAN": {"vacuum_step_hafnia_less_silica_eV": -1.82, "slab_gap_eV": 3.539, "highest_filled_state_shares": {"O": 0.88, "Si": 0.0, "Hf": 0.01, "Eu": 0.08, "Ga": 0.03}, "lowest_empty_state_shares": {"O": 0.14, "Si": 0.0, "Hf": 0.86, "Eu": 0.0, "Ga": 0.0}, "threshold_shift_V": -0.035, "largest_force_left_eV_per_angstrom": 0.263, "dopants": {"Eu": {"effective_coordination_number": 5.26, "oxygen_bond_angstrom": 2.318, "share_of_its_oxygens_on_Si": 0.35, "share_of_its_oxygens_on_Hf": 0.61}, "Ga": {"effective_coordination_number": 4.03, "oxygen_bond_angstrom": 1.885, "share_of_its_oxygens_on_Si": 0.14, "share_of_its_oxygens_on_Hf": 0.57}}, "Si_O_Si_bridges": 41, "oxygens_on_one_Si": 14, "O_O_bonds": 0}, "structure_from_the_learned_potentials": {"cell_angstrom": [10.5, 10.5, 29.0], "elements": "O O O O O O O O O O Si O O Si O Si O Si Si Si O O Si O Si Si O O O O O O O O O Si Si Si Si O O O O Si Si Si Si O O O O O O Si O Si Si Si O Si Si O O O Si O O O O O O O Hf O O Hf O O O Hf Hf O Hf O Hf Hf Hf Hf O Hf O O Hf O O O Hf Hf Hf O O O O O O O O O O O O Hf Hf O Hf Hf O O O Hf O O Hf O O O O O Hf O O O O O O Hf O O Hf O O O O Hf Eu Eu Eu O O O Eu O O O Ga Eu O O O O Ga O O Eu", "tags": "00000010100110011001011100111000000101111111001101010010101110101011111111121122221111221121212211222221111222121122121111112121212212212211222211111111111111111111", "positions_angstrom": [[5.554, 1.892, 6.196], [6.562, 4.452, 5.688], [10.26, 9.547, 7.633], [0.335, 1.472, 8.752], [4.855, 10.169, 7.56], [3.696, 0.195, 5.22], [1.818, 3.432, 12.783], [0.95, 10.071, 5.307], [9.183, 0.031, 13.437], [6.982, 8.707, 7.661], [5.445, 3.518, 6.49], [0.048, 8.072, 12.573], [3.067, 9.239, 10.01], [2.313, 3.588, 6.124], [0.058, 5.784, 7.899], [3.467, 7.708, 9.638], [3.803, 1.043, 15.664], [0.138, 5.9, 6.284], [1.889, 1.726, 8.356], [4.916, 5.575, 11.162], [4.656, 7.613, 8.466], [2.145, 6.921, 9.127], [8.861, 4.002, 14.897], [7.976, 3.454, 9.433], [2.177, 0.62, 5.68], [10.296, 10.442, 8.962], [6.127, 6.46, 14.907], [1.77, 0.391, 11.831], [8.753, 1.476, 11.388], [8.821, 9.131, 5.603], [3.919, 3.954, 6.032], [5.776, 3.847, 8.08], [0.394, 7.495, 5.935], [2.238, 0.575, 7.288], [6.264, 9.827, 5.42], [5.812, 0.226, 10.909], [7.304, 8.705, 6.048], [2.912, 0.21, 10.764], [0.754, 6.088, 9.384], [9.579, 2.611, 14.487], [8.697, 0.587, 9.071], [6.162, 5.418, 10.104], [4.207, 7.003, 10.892], [2.221, 0.66, 15.971], [7.601, 5.665, 6.13], [6.919, 4.729, 8.884], [8.357, 10.498, 12.074], [3.952, 8.262, 13.551], [7.612, 5.646, 7.753], [2.341, 10.039, 17.157], [9.173, 5.46, 5.684], [8.64, 9.143, 11.219], [2.057, 3.175, 7.671], [10.387, 9.056, 6.091], [0.331, 9.536, 10.157], [5.102, 0.3, 6.076], [6.864, 5.767, 13.646], [5.566, 8.991, 8.426], [1.158, 4.829, 10.38], [10.083, 8.374, 11.071], [8.035, 1.857, 9.887], [7.103, 7.134, 5.593], [7.877, 6.992, 13.242], [1.957, 2.213, 5.258], [2.143, 4.67, 11.745], [1.336, 4.87, 5.774], [5.869, 9.441, 9.937], [5.657, 5.545, 12.586], [6.463, 1.493, 10.154], [10.158, 7.031, 10.159], [2.812, 1.406, 9.63], [6.72, 10.381, 12.254], [5.021, 3.234, 18.353], [9.918, 1.754, 17.988], [8.435, 6.828, 19.933], [1.368, 7.418, 22.248], [3.139, 2.462, 18.481], [4.679, 3.966, 16.54], [8.368, 6.053, 23.724], [10.118, 4.753, 23.352], [4.871, 2.169, 22.251], [4.871, 6.05, 23.72], [10.333, 5.933, 19.618], [8.36, 9.772, 19.896], [1.105, 3.109, 18.25], [5.365, 10.423, 16.651], [6.616, 10.002, 23.35], [6.621, 4.757, 23.351], [1.453, 4.507, 16.788], [6.702, 0.441, 19.545], [6.617, 8.529, 21.958], [4.584, 5.117, 18.939], [1.367, 2.167, 22.252], [1.363, 7.352, 20.101], [1.367, 8.858, 23.773], [8.366, 0.8, 23.727], [1.366, 8.682, 18.25], [10.025, 0.448, 19.619], [10.116, 10.004, 23.351], [3.119, 3.279, 21.966], [10.118, 3.279, 21.964], [8.365, 8.859, 23.77], [4.872, 3.61, 23.777], [1.128, 7.472, 15.094], [0.042, 6.983, 17.861], [4.843, 7.258, 20.182], [6.857, 4.166, 19.121], [4.865, 0.8, 23.723], [10.118, 8.529, 21.961], [3.118, 8.53, 21.961], [4.722, 10.343, 18.789], [8.368, 7.417, 22.245], [3.085, 6.201, 19.668], [2.004, 6.053, 12.547], [4.867, 7.418, 22.246], [3.119, 4.753, 23.353], [1.201, 1.957, 20.057], [1.369, 6.049, 23.721], [6.69, 0.068, 15.158], [6.458, 6.058, 19.623], [1.643, 4.8, 19.517], [1.646, 2.112, 16.492], [9.697, 7.343, 14.251], [3.105, 5.839, 15.232], [8.369, 3.61, 23.777], [7.12, 9.982, 17.722], [10.116, 6.001, 21.765], [8.875, 8.554, 15.618], [8.368, 2.167, 22.252], [4.958, 1.95, 20.176], [1.368, 3.607, 23.78], [3.111, 0.752, 21.766], [8.299, 1.837, 20.031], [3.118, 6.002, 21.766], [10.114, 0.751, 21.767], [3.158, 0.817, 19.65], [4.868, 8.858, 23.774], [6.615, 0.752, 21.766], [8.277, 3.041, 18.217], [6.493, 1.861, 17.92], [1.365, 0.799, 23.725], [6.62, 6.002, 21.763], [6.621, 3.28, 21.963], [3.117, 10.005, 23.351], [8.838, 0.292, 15.551], [5.905, 8.633, 14.058], [2.92, 3.609, 15.328], [2.762, 7.076, 17.786], [1.169, 0.347, 14.794], [6.642, 6.88, 17.877], [8.4, 8.241, 17.917], [10.152, 9.644, 17.972], [5.003, 8.625, 16.123], [4.356, 0.486, 11.476], [2.634, 7.122, 13.865], [0.526, 1.558, 13.063], [9.798, 4.218, 18.824], [1.532, 9.979, 19.751], [7.585, 4.35, 13.907], [3.707, 4.489, 11.174], [1.528, 6.263, 16.428], [9.716, 5.412, 14.87], [8.257, 3.706, 16.388], [4.845, 6.413, 16.591]]}, "structure_after_r2SCAN": {"cell_angstrom": [10.5, 10.5, 29.0], "elements": "O O O O O O O O O O Si O O Si O Si O Si Si Si O O Si O Si Si O O O O O O O O O Si Si Si Si O O O O Si Si Si Si O O O O O O Si O Si Si Si O Si Si O O O Si O O O O O O O Hf O O Hf O O O Hf Hf O Hf O Hf Hf Hf Hf O Hf O O Hf O O O Hf Hf Hf O O O O O O O O O O O O Hf Hf O Hf Hf O O O Hf O O Hf O O O O O Hf O O O O O O Hf O O Hf O O O O Hf Eu Eu Eu O O O Eu O O O Ga Eu O O O O Ga O O Eu", "tags": "00000010100110011001011100111000000101111111001101010010101110101011111111121122221111221121212211222221111222121122121111112121212212212211222211111111111111111111", "positions_angstrom": [[5.554, 1.892, 6.196], [6.562, 4.452, 5.688], [10.26, 9.547, 7.633], [0.335, 1.472, 8.752], [4.855, 10.169, 7.56], [3.696, 0.195, 5.22], [1.847, 3.634, 12.826], [0.95, 10.071, 5.307], [9.191, 0.184, 13.443], [6.982, 8.707, 7.661], [5.445, 3.518, 6.49], [0.102, 8.191, 12.558], [3.078, 9.306, 9.983], [2.313, 3.588, 6.124], [0.058, 5.784, 7.899], [3.445, 7.769, 9.608], [3.772, 1.483, 15.678], [0.138, 5.9, 6.284], [1.889, 1.726, 8.356], [4.923, 5.677, 11.142], [4.656, 7.613, 8.466], [2.106, 7.007, 9.108], [8.849, 4.332, 14.828], [8.003, 3.492, 9.402], [2.177, 0.62, 5.68], [10.296, 10.442, 8.962], [6.097, 6.825, 14.844], [1.803, 0.474, 11.835], [8.792, 1.573, 11.337], [8.821, 9.131, 5.603], [3.919, 3.954, 6.032], [5.776, 3.847, 8.08], [0.394, 7.495, 5.935], [2.238, 0.575, 7.288], [6.264, 9.827, 5.42], [5.838, 0.292, 10.849], [7.304, 8.705, 6.048], [2.937, 0.262, 10.759], [0.732, 6.155, 9.372], [9.54, 2.92, 14.43], [8.702, 0.594, 9.055], [6.167, 5.428, 10.106], [4.188, 7.084, 10.864], [2.206, 1.135, 16.039], [7.601, 5.665, 6.13], [6.919, 4.729, 8.884], [8.405, 10.615, 12.057], [3.832, 8.642, 13.425], [7.612, 5.646, 7.753], [2.352, 10.698, 17.397], [9.173, 5.46, 5.684], [8.68, 9.245, 11.227], [2.057, 3.175, 7.671], [10.387, 9.056, 6.091], [0.377, 9.57, 10.153], [5.102, 0.3, 6.076], [6.836, 6.084, 13.607], [5.566, 8.991, 8.426], [1.162, 4.93, 10.4], [10.099, 8.439, 11.06], [8.062, 1.896, 9.837], [7.103, 7.134, 5.593], [7.865, 7.287, 13.182], [1.957, 2.213, 5.258], [2.165, 4.84, 11.748], [1.336, 4.87, 5.774], [5.888, 9.47, 9.93], [5.631, 5.778, 12.576], [6.486, 1.542, 10.073], [10.127, 7.086, 10.157], [2.83, 1.449, 9.622], [6.765, 10.514, 12.195], [4.954, 3.713, 18.252], [9.873, 2.244, 17.939], [8.384, 7.28, 19.885], [1.323, 7.906, 22.15], [3.08, 2.931, 18.405], [4.645, 4.382, 16.442], [8.322, 6.541, 23.626], [10.073, 5.241, 23.254], [4.825, 2.657, 22.153], [4.825, 6.538, 23.622], [10.287, 6.392, 19.556], [8.314, 10.286, 19.827], [1.054, 3.597, 18.175], [5.365, 10.898, 16.57], [6.571, 10.49, 23.252], [6.576, 5.245, 23.253], [1.403, 4.995, 16.765], [6.657, 0.946, 19.47], [6.571, 9.018, 21.86], [4.513, 5.612, 18.804], [1.322, 2.656, 22.154], [1.317, 7.827, 20.035], [1.322, 9.346, 23.675], [8.321, 1.288, 23.629], [1.314, 9.185, 18.275], [9.988, 0.949, 19.555], [10.071, 10.492, 23.253], [3.074, 3.767, 21.868], [10.073, 3.768, 21.866], [8.32, 9.347, 23.672], [4.826, 4.098, 23.679], [1.027, 7.906, 15.034], [0.013, 7.466, 17.828], [4.784, 7.711, 20.102], [6.785, 4.648, 19.018], [4.819, 1.288, 23.624], [10.073, 9.017, 21.863], [3.073, 9.019, 21.862], [4.747, 10.796, 18.77], [8.322, 7.906, 22.147], [3.03, 6.671, 19.588], [2.057, 6.221, 12.547], [4.822, 7.906, 22.148], [3.074, 5.241, 23.255], [1.156, 2.434, 19.971], [1.324, 6.537, 23.623], [6.616, 0.528, 15.061], [6.4, 6.514, 19.554], [1.588, 5.283, 19.455], [1.574, 2.607, 16.408], [9.613, 7.678, 14.235], [3.014, 6.325, 15.205], [8.324, 4.098, 23.679], [7.14, 10.535, 17.606], [10.07, 6.489, 21.667], [8.786, 8.901, 15.582], [8.323, 2.655, 22.154], [4.888, 2.436, 20.084], [1.322, 4.095, 23.682], [3.065, 1.24, 21.668], [8.25, 2.341, 19.966], [3.073, 6.49, 21.668], [10.068, 1.239, 21.669], [3.106, 1.263, 19.523], [4.822, 9.346, 23.676], [6.57, 1.24, 21.668], [8.225, 3.509, 18.167], [6.434, 2.351, 17.854], [1.32, 1.287, 23.627], [6.574, 6.49, 21.665], [6.576, 3.768, 21.865], [3.071, 10.493, 23.253], [8.784, 0.732, 15.593], [5.825, 9.014, 13.954], [2.844, 4.069, 15.157], [2.69, 7.613, 17.754], [1.167, 0.62, 14.916], [6.593, 7.34, 17.835], [8.357, 8.69, 17.862], [10.147, 10.155, 17.902], [4.946, 9.108, 16.059], [4.392, 0.548, 11.444], [2.501, 7.516, 13.764], [0.565, 1.728, 13.054], [9.734, 4.708, 18.748], [1.443, 10.44, 19.799], [7.558, 4.666, 13.868], [3.718, 4.586, 11.189], [1.469, 6.76, 16.412], [9.702, 5.747, 14.795], [8.261, 4.089, 16.328], [4.773, 6.85, 16.553]]}, "run_times": ["melt and quench of 2 cells with the learned potential PET-MAD, 64 runs (164 atoms): 2,820 to 4,438 s each on 4 vCPUs (AMD EPYC, Intel Xeon).", "r²SCAN relaxation in VASP, 128 runs (164 atoms): 998 to 4,667 s each on 16 vCPUs (AMD EPYC, Intel Xeon).", "HSE06 single point in VASP, 4 runs (164 atoms): 1,735 to 1,908 s each on 16 vCPUs (AMD EPYC, Intel Xeon)."]}